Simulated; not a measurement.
{"formula": "Tl3CeU2Te6", "space_group": "C2/m", "property": "altermagnetism and spin splitting", "method": {"name": "r²SCAN+rVV10", "program": "dft", "known_error": "Its classing of a given order agreed with a second analysis for all 137 antiferromagnets in our tests, so it is as sure as the calculated order and structure."}, "notes": ["These values belong to the calculated collinear order, which may well not be the real one, and another order would have others.", "The values leave out spin–orbit coupling.", "The remaining notes are on the crystal's structure and ground state.", "r²SCAN leaves the 4f electron of trivalent Ce at the Fermi level, which can make an insulator a metal. A partly filled 4f shell has several states in r²SCAN, and a calculation can end in one that is up to 0.1 eV per atom above the lowest.", "A partly filled 5f shell has several states in r²SCAN, and a calculation can end in one that is up to 0.1 eV per atom above the lowest, with another gap and another ranking of the magnetic orders.", "The moments on uranium are the spins alone, without the orbital moment, which opposes the spin and is usually as large or larger. The real moments on uranium, and their order, may be quite different, or they may vanish.", "Beside the open 4f shell of trivalent Ce, Eu or Yb, the gap in r²SCAN+rVV10 usually opens at the 4f levels, and was 4 to 8 times too narrow in our tests on five oxides.", "With spin–orbit coupling a gap in r²SCAN+rVV10 is usually too narrow, so it needn't be nearer the real one than the gap without.", "r²SCAN+rVV10 can choose the wrong magnetic order, or give one to a crystal that really has none."], "caution": "The crystal's structure or ground state is in some doubt; see the notes after the results.", "values": {"is_altermagnet": false, "largest_spin_moment_within_a_sphere_μB": 2.75}, "structure": {"cell": {"a": 7.864, "b": 13.623, "c": 8.504, "beta": 107.96}, "sites": [["Tl", "2a", 0, 0, 0], ["Tl", "4g", 0, 0.3339, 0], ["Ce", "2d", 0, 0.5, 0.5], ["U", "4h", 0, 0.167, 0.5], ["Te", "4i", 0.2374, 0, 0.7215], ["Te", "8j", 0.2424, 0.3319, 0.7228]], "relaxed_in": "r²SCAN+rVV10", "starting_structure": "a calculated one from the Alexandria database"}, "ground_state": {"method": "r²SCAN+rVV10", "program": "dft", "energy_above_hull_meV_per_atom": 1, "magnetic_order": "antiferromagnetic"}, "notes_on_the_results": {"notes": ["In the calculated order, U spins are opposed in half of the U–U pairs at 4.54 Å and in all at 4.55 Å. In the calculated order, Ce spins are opposed in 2/3 of the Ce–Ce pairs at 7.86 Å and in none at 8.50 Å. The real crystal's pattern can be another.", "It isn't an altermagnet, since a translation takes one spin's atoms to the other's, which makes the two spins' bands the same at every k-point. None of the orders that were searched is one.", "The remaining notes are on the crystal's structure and ground state.", "The ground state's band edges weren't searched for again with spin–orbit coupling, so its gap with that may be too wide."]}}